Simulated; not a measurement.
{"formula": "CrOF3", "space_group": "P4_1", "property": "effective masses", "method": {"name": "r²SCAN+U without spin–orbit coupling or phonons, as the bare bands' conductivity masses, averaged over each edge's carriers at 300 K", "program": "The DFT code and BoltzTraP2 26.3.1"}, "notes": ["A carrier's mass is the harmonic mean over directions.", "The distance to the next band is the least at one k-point, among the states within 0.1 eV of the edge.", "A density-of-states mass is that of one band with both spins which would hold as many carriers.", "The moments are held in their order, which a real crystal may have lost at 300 K. Another order, even of nearly the same energy, can halve or double a heavy mass.", "These masses can depend strongly on the U, and with the same U two codes differed by a quarter in one of our tests. Real carriers in such a crystal may hop as small polarons, which are left out.", "The remaining notes are on the crystal's structure and ground state.", "In our tests on five chlorides and bromides, the gap in r²SCAN with a U was up to 1.5 eV too narrow. We have tested no fluoride, whose gap may be several eV too narrow.", "r²SCAN+U can choose the wrong magnetic order, or give one to a crystal that really has none."], "caution": "Some of these results are doubtful; see the notes after them.", "structure": {"cell": {"a": 5.152, "c": 8.871}, "sites": [["Cr", "4a", 0.0713, 0.3883, 0], ["O", "4a", 0.1827, 0.5792, 0.4143], ["F", "4a", 0.0651, 0.8183, 0.6621], ["F", "4a", 0.0771, 0.6489, 0.1241], ["F", "4a", 0.2944, 0.5554, 0.8768]], "relaxed_in": "r²SCAN+U (U = 1 eV on Cr)", "starting_structure": "a calculated one from the Materials Project"}, "values": {"electron_mass_mₑ": 9.9, "electron_masses_by_direction_mₑ": {"in the ab plane": 9.8, "along c": 9.9}, "electron_density_of_states_mass_mₑ": 5.6, "effective_density_of_conduction_states_at_300_K_per_cm3": 3.3e+20, "conduction_bottom_at": "Γ", "distance_to_the_next_conduction_band_of_its_spin_eV": 0.0, "distance_to_the_conduction_bottom_of_the_other_spin_eV": 0.84, "hole_mass_mₑ": 23, "hole_masses_by_direction_mₑ": {"in the ab plane": 19, "along c": 38}, "hole_density_of_states_mass_mₑ": 15, "effective_density_of_valence_states_at_300_K_per_cm3": 1.5e+21, "valence_top_at": "X", "distance_to_the_next_valence_band_of_its_spin_eV": 0.0, "distance_to_the_valence_top_of_the_other_spin_eV": 1.31}, "ground_state": {"method": "r²SCAN+U", "program": "dft", "energy_above_hull_meV_per_atom": 165, "magnetic_order": "ferromagnetic"}, "notes_on_the_results": {"notes": ["The gap of these bands, 2.05 eV, is well under HSE06's, 3.94, but HSE06 can overstate the gaps of such compounds, so either may be the nearer."], "on_the_method": {"known_error": "We have no test on magnets or on bands as narrow as its electrons' and holes', whose masses depend strongly on the functional and the U, and whose real carriers often hop as small polarons."}}, "run_times": {"this_property": ["r²SCAN+U single point with band energies, 4 runs (20 atoms, 192 k-points, spin-polarised): from 22 s (bands at 40 k-points) to 80 s (bands at 320 k-points) on 16 vCPUs (AMD EPYC), summing to 3.6 min.", "BoltzTraP2, band interpolation and Boltzmann transport (20 atoms, 11 bands, 194 irreducible k-points): 9 s on 4 vCPUs (Intel Xeon).", "Together these used 59 vCPU-minutes."]}}